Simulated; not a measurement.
{"formula": "Y", "space_group": "P6_3/mmc", "property": "relaxed structure and ground state", "method": {"name": "SCAN", "program": "VASP 6.6.1", "in_general": "The crystal is relaxed with density functional theory in VASP, a plane-wave PAW code, using SCAN, a meta-GGA functional, with spin. DFT starts from a learned potential's guess (PET-MAD or PET-OMat) where that lies near the starting structure, and from the starting structure too where the guess goes far. A few collinear magnetic orders are tried wherever a moment survives, and the relaxation keeps the starting symmetry unless such an order lowers it. All this is at 0 K, for perfectly ordered crystals, without zero-point energy, spin–orbit coupling, a Hubbard U or long-range dispersion forces. VASP gives the energies, forces and stresses, and our own optimiser moves the atoms and the cell, with the stress corrected for the finite cutoff."}, "structure": {"cell": {"a": 3.639, "c": 5.865}, "sites": [["Y", "2c", "1/3", "2/3", 0.25]], "relaxed_in": "SCAN", "starting_structure": "a measured one from the Crystallography Open Database", "before_relaxation": {"space_group": "P6_3/mmc", "cell": {"a": 3.651, "c": 5.747}, "sites": [["Y", "2c", "1/3", "2/3", 0.25]]}}, "values": {"volume_Å3_per_atom": 33.64, "density_g_per_cm3": 4.39, "formation_energy_eV_per_atom": 0.0, "band_gap_eV": 0.0, "magnetic_order": "ferromagnetic", "net_spin_moment_μB_per_formula_unit": 0.65, "largest_atomic_spin_moment_μB": 0.4}, "measured": ["Measured at an unlisted temperature: a = 3.647 Å and c = 5.731 Å (Spedding et al., Acta Crystallographica, 1956; COD 9010984). The relaxed volume is 1.9% larger.", "The calculation began from the structure of COD 1539818 (Journal of Nuclear Materials 2, 209, 1960)."], "notes_on_the_results": {"notes": ["Relaxed Y: space group P6_3/mmc, 2 atoms in the primitive cell, 33.64 Å³ per atom, 4.39 g/cm³", "Neighbours: Y has 12 Y (6 at 3.61 and 6 at 3.64 Å) [anticuboctahedron].", "Formation energy: 0.000 eV per atom, from hcp Y (space group P6_3/mmc, ferromagnetic in SCAN, unlike the real metal).", "Magnetism: ferromagnetic, with a net moment of 0.65 μB per formula unit (μ₀M = 0.225 T). The moments within atomic spheres, whose radii are about 0.4 of each atom's shortest bond and so grow with it, are Y 0.40 μB.", "This is the lowest state found from eight collinear starts. On the structure relaxed from parallel spins, rougher runs with fewer k-points give the states these energies in meV per Y, by the share of Y–Y pairs that are opposed: parallel, 0; half at 3.61 Å (0.3 μB on Y), +9.1; no moments, +50. With each relaxed and with the full k-points, the best other state lies 8.9 meV per Y higher.", "Band gap (SCAN): none, so it is a metal. The density of states at the Fermi level, averaged over about 0.1 eV, is 0.91 per eV per atom. Its spin polarisation is 6%, in favour of the minority spin."]}, "run_times": {"this_calculation": ["VASP, SCAN single point, 11 runs (light settings): from 23 s (2 atoms, 847 k-points) to 5.8 min (4 atoms, 378 k-points, spin-polarised) on 4 vCPUs, summing to 21 min.", "VASP, SCAN single point, 2 runs (spin-polarised, light settings): 6.0 min (8 atoms, 252 k-points) and 51 min (4 atoms, 576 k-points) on 16 vCPUs.", "The learned potential PET-OMat, finite-difference Hessian to precondition DFT's relaxation, 5 runs: from 7 s (2 atoms) to 11 s (4 atoms) on 4 vCPUs, summing to 47 s.", "VASP, SCAN relaxation, 6 runs (spin-polarised, 4 steps): from 5.5 min (2 atoms, 847 k-points) to 39 min (4 atoms, 1,125 k-points) on 16 vCPUs, summing to 83 min.", "VASP, SCAN single point with band energies (2 atoms, 2,250 k-points, bands at 155 k-points, spin-polarised): 2.9 min on 16 vCPUs (AMD EPYC).", "Together these used 39 vCPU-hours."]}}